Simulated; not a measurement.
{"formula": "GaTa4Te4S4", "space_group": "F-43m", "property": "magnetic moments under pressure", "method": {"name": "r²SCAN+rVV10, from cells of slightly less and more volume with the shape and atoms relaxed, at 0 K", "program": "dft", "known_error": "In our tests of r²SCAN on three strongly magnetic metals, the net moment's fall with pressure was within 12% of the measured one in two of them, but three times too small in YFe₂, and in 29 crystals whose d ln m/d ln V was 1 or more, another meta-GGA found no magnetic order in half, and typically differed by a factor of two in the rest."}, "notes": ["The values leave out spin–orbit coupling."], "caution": "Some of these results are doubtful; see the notes after them.", "values": {"log_moment_slope_with_log_volume": 1.6, "hydrostatic_bulk_modulus_GPa": 63.9}, "structure": {"cell": {"a": 10.831}, "sites": [["Ga", "4a", 0, 0, 0], ["Ta", "16e", 0.4035, 0.4035, 0.4035], ["Te", "16e", 0.1357, 0.1357, 0.1357], ["S", "16e", 0.6236, 0.6236, 0.6236]], "relaxed_in": "r²SCAN+rVV10", "starting_structure": "a calculated one, made by putting other elements into a structure from the Materials Project or the Crystallography Open Database and relaxing it with the learned potential PET-OMat"}, "ground_state": {"method": "r²SCAN+rVV10", "program": "dft", "energy_above_hull_meV_per_atom": 38, "magnetic_order": "ferromagnetic", "kind_of_order_is_decided_in_this_method": false}, "notes_on_the_results": {"notes": ["With 2% less and more volume (steps of 0.02 in ln V), and the shape and atoms relaxed, in the same magnetic order, the pressure changes by +1.34 and −1.21 GPa, which is a bulk modulus of 63.9 GPa.", "The integral of the spin density's size, which is 0.08 μB per atom, changes by −3.72% when squeezed and by +2.69% when stretched, so d ln m/d ln V is 1.60. The net moment changes by −0.031 and +0.021 μB per formula unit.", "A small strain leads to a lower energy, so the structure may be unstable, and these results are for it with its symmetry kept.", "The remaining notes are on the crystal's structure and ground state.", "The magnetic order is undecided, since the lowest states are too close to rank with confidence. DFT often gives a metal weak moments that the real one lacks, so this one's may not be real.", "The ground state's Fermi level lies about 0.2 eV above a gap of about 0.6 eV, with 1 electron between them for every 13 atoms.", "Spin–orbit coupling takes the ground state's density of states at the Fermi level from 0.78 to 0.52 per eV per atom. So large a change may come from a sharp peak, and is then unreliable."]}, "run_times": {"this_property": ["r²SCAN+rVV10 relaxation in a fixed cell, 3 runs (13 atoms, 7×7×7 k-mesh, spin-polarised): from 21 s (5 steps) to 40 s (3 steps) on 16 vCPUs, summing to 83 s."]}}